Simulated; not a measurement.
{"formula": "Hf4TiRh3", "space_group": "Pmmm", "property": "magnetic moments under pressure", "method": {"name": "r²SCAN, from cells of slightly less and more volume with the shape and atoms relaxed, at 0 K", "program": "dft", "known_error": "In our tests of r²SCAN on three strongly magnetic metals, the net moment's fall with pressure was within 12% of the measured one in two of them, but three times too small in YFe₂, and in 29 crystals whose d ln m/d ln V was 1 or more, another meta-GGA found no magnetic order in half, and typically differed by a factor of two in the rest."}, "notes": ["The values leave out spin–orbit coupling.", "The remaining notes are on the crystal's structure and ground state.", "r²SCAN can give a metal moments that are too large, or that the real one lacks, and can choose the wrong order."], "structure": {"cell": {"a": 3.408, "b": 4.541, "c": 9.155}, "sites": [["Hf", "1a", 0, 0, 0], ["Hf", "1c", 0, 0, 0.5], ["Hf", "2r", 0, 0.5, 0.2585], ["Ti", "1f", 0.5, 0.5, 0], ["Rh", "1h", 0.5, 0.5, 0.5], ["Rh", "2s", 0.5, 0, 0.2562]], "relaxed_in": "r²SCAN", "starting_structure": "a calculated one from the Alexandria database"}, "values": {"log_moment_slope_with_log_volume": 1.2, "hydrostatic_bulk_modulus_GPa": 162}, "ground_state": {"method": "r²SCAN", "program": "dft", "energy_above_hull_meV_per_atom": 49, "magnetic_order": "antiferromagnetic"}, "notes_on_the_results": {"notes": ["With 2% less and more volume (steps of 0.02 in ln V), and the shape and atoms relaxed, in the same magnetic order, the pressure changes by +3.36 and −3.10 GPa, which is a bulk modulus of 162 GPa. Each 1% of volume changes a by 0.33%, b by 0.37% and c by 0.30%.", "The integral of the spin density's size, which is 0.33 μB per atom, changes by −2.45% when squeezed and by +2.36% when stretched, so d ln m/d ln V is 1.20."]}, "run_times": {"this_property": ["r²SCAN relaxation in a fixed cell, 6 runs (16 atoms, 320 k-points, spin-polarised): from 31 s (1 step) to 2.2 min (3 steps) on 16 vCPUs, summing to 6.8 min."]}}